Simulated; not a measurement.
{"formula": "SmNbO4", "space_group": "C2/c", "property": "relaxed structure and ground state", "method": {"name": "LDA", "program": "our DFT code", "in_general": "The crystal is relaxed with density functional theory in our DFT code, a plane-wave PAW code, using LDA, the local density approximation, with spin. DFT starts from a learned potential's guess (PET-MAD or PET-OMat) where that lies near the starting structure, and from the starting structure too where the guess goes far. A few collinear magnetic orders are tried wherever a moment survives, and the relaxation keeps the starting symmetry unless such an order lowers it. All this is at 0 K, for perfectly ordered crystals, without zero-point energy, spin–orbit coupling, a Hubbard U or long-range dispersion forces.", "caveats": ["Holding 4f in the core can leave false steps in formation energy against La and Lu, which keep it in the valence. We haven't measured them in LDA. A frozen 4f shell overstates the lanthanides' contraction. In our r²SCAN tests against measured cells, insulators' volumes were typically 2% too large with Pr or Nd and 1 to 2% too small with Dy to Tm, against 0.5% too large with Y, La or Lu.", "Its PAW files were made for PBE, and in tests two programs' LDA formation energies typically differed by 0.01 eV per atom, and by 0.02 in oxides.", "Our PAW files hold the 4f electrons of Sm in the core, as those of a trivalent ion, so its 4f moments and levels are left out unless a method treats that shell by name."]}, "notes": ["Sm is calculated as trivalent, with its 4f electrons held in the core, so their moment and levels are left out. Its PAW file is pslibrary's, regenerated by Quantum ESPRESSO 7.5's atomic code with an added f projector that was set by agreement with VASP.", "Holding 4f in the core can leave false steps in formation energy against La and Lu, which keep it in the valence. We haven't measured them in LDA. A frozen 4f shell overstates the lanthanides' contraction. In our r²SCAN tests against measured cells, insulators' volumes were typically 2% too large with Pr or Nd and 1 to 2% too small with Dy to Tm, against 0.5% too large with Y, La or Lu."], "structure": {"cell": {"a": 7.022, "b": 10.977, "c": 5.059, "beta": 130.69}, "sites": [["Sm", "4e", 0, 0.1301, 0.25], ["Nb", "4e", 0, 0.6021, 0.25], ["O", "8f", 0.154, 0.2904, 0.6603], ["O", "8f", 0.2402, 0.4695, 0.2048]], "relaxed_in": "LDA", "starting_structure": "a calculated one from the Materials Project", "before_relaxation": {"space_group": "C2/c", "cell": {"a": 7.21, "b": 11.226, "c": 5.167, "beta": 131.41}, "sites": [["Sm", "4e", 0, 0.1289, 0.25], ["Nb", "4e", 0, 0.606, 0.25], ["O", "8f", 0.1562, 0.2908, 0.6606], ["O", "8f", 0.2443, 0.4679, 0.1991]]}}, "values": {"volume_Å3_per_atom": 12.32, "density_g_per_cm3": 6.9, "formation_energy_eV_per_atom": -3.484, "band_gap_eV": 3.5, "least_direct_gap_eV": 3.7, "magnetic_order_without_4f_moments": "none"}, "notes_on_the_results": {"notes": ["Relaxed SmNbO₄: space group C2/c, 12 atoms in the primitive cell, 12.32 Å³ per atom, 6.90 g/cm³", "Neighbours: Sm has 8 O at 2.33 to 2.44 Å. Nb has 6 O (2 at 1.85, 2 at 1.92 and 2 at 2.35 Å) [2 more O at 3.10 Å]. O1 has 1 Nb at 1.85 Å and 2 Sm at 2.33 and 2.38 Å. O2 has 2 Nb at 1.92 and 2.35 Å and 2 Sm at 2.36 and 2.44 Å. The shortest Nb–Nb distance is 3.38 Å, Sm–Nb 3.52 Å and Sm–Sm 3.75 Å.", "Formation energy: −3.484 eV per atom, from rhombohedral Sm (space group R-3m), bcc Nb (space group Im-3m) and O₂ molecules.", "Magnetism: no moments survive from a start with parallel spins. Sm's 4f moment is left out, since its 4f electrons are held in the core.", "Band gap (LDA): 3.50 eV, indirect, from Γ to the zone-boundary point k = (0, 1, 0). The least direct gap is 3.70 eV, at a point near k = (0, 0.85, 0). Here k is in the reciprocal axes of the conventional cell."]}, "run_times": {"this_calculation": ["The learned potential PET-OMat, first guess at the structure, which DFT may not use (12 atoms): 9 s on 4 vCPUs (AMD EPYC).", "Our DFT code, LDA single point, 2 runs (12 atoms): 6 s (60 k-points, spin-polarised) and 7 s (288 k-points) on 4 vCPUs (AMD EPYC).", "Our DFT code, LDA relaxation (12 atoms, 60 k-points, 11 steps): 22 s on 4 vCPUs (AMD EPYC).", "Our DFT code, LDA single point with band energies, 3 runs (12 atoms, 75 k-points): from 3 s (bands at 11 k-points) to 7 s (bands at 110 k-points) on 4 vCPUs (AMD EPYC), summing to 13 s.", "Together these used 3.8 vCPU-minutes."]}}